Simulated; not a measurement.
{"formula": "Sr2RhZn5", "space_group": "I4mm", "property": "Bader charges", "method": {"name": "r²SCAN, with Bader's analysis of the density", "program": "our DFT code", "known_error": "In our tests on over 100 crystals, our DFT code's and VASP's mean charges of an element differed by 0.01 e in the median, and by about 0.3 e at most, in perchlorates, where our DFT code's match a calculation with all the electrons."}, "notes": ["Sites are numbered by element in the order of the structure's list, and are given only where an element's atoms differ by 0.05 e or more.", "A Bader charge is not an oxidation state: in a salt it's usually smaller, and in an alloy it also counts how the atoms share the space.", "Our own script averages the atoms' charges, and gives any maximum of the density on a bond between two like atoms of a non-metal or metalloid to those atoms.", "Electrons between the atoms, as in an electride, count as an atom's unless the density has a maximum there."], "values": {"mean_charges_e": {"Sr": 1.34, "Rh": -1.23, "Zn": -0.29}, "charges_of_unlike_sites_e": {"Zn1": -0.45, "Zn2": -0.25}, "mean_basin_volumes_Å3": {"Sr": 21.9, "Rh": 25.8, "Zn": 23.4}}, "structure": {"cell": {"a": 5.895, "c": 10.737}, "sites": [["Sr", "4b", 0, 0.5, 0], ["Rh", "2a", 0, 0, 0.129], ["Zn", "2a", 0, 0, 0.8873], ["Zn", "8c", 0.2458, 0.2458, 0.746]], "relaxed_in": "r²SCAN", "starting_structure": "a calculated one from the Alexandria database"}, "ground_state": {"method": "r²SCAN", "program": "our DFT code", "energy_above_hull_meV_per_atom": 99, "magnetic_order": "none"}, "run_times": {"this_property": ["Our DFT code, r²SCAN single point with Bader charges (8 atoms, 600 k-points): 39 s on 4 vCPUs (AMD EPYC)."]}}